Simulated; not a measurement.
{"formula": "Sn3N4", "space_group": "Fd-3m", "property": "the band gap in LAK, TASK, mTASK or HLE17, semilocal stand-ins for a hybrid", "method": {"name": "a meta-GGA made for gaps, starting from the crystal as relaxed in r²SCAN", "program": "VASP 6.6.1", "settings": {"functional": "TASK"}, "run_in": "TASK", "in_general": "Each meta-GGA is self-consistent on the ground state's structure and magnetic order, without spin–orbit coupling. In our tests against measured gaps, mean errors for s–p semiconductors and wide-gap insulators were: TASK +0.1 and −0.5 eV, mTASK +0.4 and +0.5, LAK −0.2 and −2.4, HLE17 −0.3 and −1.7, and r²SCAN −0.6 and −2.5. All were low for oxides with empty d shells, and TASK averaged −0.7 in oxides and fluorides. VASP gives the levels, and our own scripts find the band edges. Any check in GPAW calls Libxc through a wrapper of our own for LAK and HLE17, and makes some of its PAW files afresh."}, "structure": {"origin_choice": 2, "cell": {"a": 9.037}, "sites": [["Sn", "8a", 0.125, 0.125, 0.125], ["Sn", "16d", 0.5, 0.5, 0.5], ["N", "32e", 0.259, 0.259, 0.259]], "relaxed_in": "r²SCAN", "starting_structure": "a calculated one from the Materials Project"}, "values": {"band_gap_in_TASK_in_eV": 1.43, "excess_of_the_least_direct_gap_over_the_band_gap_in_TASK_in_eV": 0}, "notes_on_the_results": {"notes": ["Band gap in TASK, by VASP, on the structure that r²SCAN gave: 1.43 eV, direct, at Γ.", "Band gap in r²SCAN itself, by our DFT code in the ground state: 0.92 eV, direct, at Γ."]}, "run_times": {"this_calculation": ["VASP, TASK ground state and band-edge search (14 atoms, 5×5×5 k-mesh): 86 s on 16 vCPUs (AMD EPYC)."]}}